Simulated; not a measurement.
{"formula": "Cu2ZnIn", "space_group": "P4/mmm", "property": "plasma frequency and Fermi velocity", "method": {"name": "r²SCAN", "program": "The DFT code and BoltzTraP2 26.3.1", "known_error": "In our tests on 28 metals, its plasma frequencies missed the measured ones by 13% in the median and were mostly too high, most of all in the magnets Fe and FeSn, at 1.7 and 2.6 times the measured."}, "notes": ["BoltzTraP2 interpolated the bands from 570 irreducible k-points. The sums over the Fermi surface are at 300 K, without spin–orbit coupling. The plasma frequency is Drude's, unscreened. All electrons are taken to have one mean free path λ, which isn't calculated. Correlations that make electrons heavier are left out."], "values": {"plasma_frequency_eV": 7.87, "rms_fermi_velocity_1e5_m_per_s": 14.4, "resistivity_times_mean_free_path_1e-16_ohm_m2": 11.7, "lowest_plasma_frequency_eV": 6.66, "highest_plasma_frequency_eV": 8.4, "resistivity_times_mean_free_path_along_best_axis_1e-16_ohm_m2": 10.4, "resistivity_times_mean_free_path_along_worst_axis_1e-16_ohm_m2": 15.5}, "structure": {"cell": {"a": 3.059, "c": 6.189}, "sites": [["Cu", "2g", 0, 0, 0.2134], ["Zn", "1c", 0.5, 0.5, 0], ["In", "1d", 0.5, 0.5, 0.5]], "relaxed_in": "r²SCAN", "starting_structure": "a calculated one from the Alexandria database"}, "ground_state": {"method": "r²SCAN", "program": "dft", "energy_above_hull_meV_per_atom": 77, "magnetic_order": "none"}, "notes_on_the_results": {"notes": ["The plasma frequency is 8.40 eV in the ab plane and 6.66 along c, with a root mean square of 7.87. On their own k-mesh, these sums have 0.17 states per eV and atom at the Fermi level.", "The resistivity times λ is 10.4 × 10⁻¹⁶ Ω m² in the ab plane and 15.5 along c, with a harmonic mean of 11.7.", "The remaining notes are on the crystal's structure and ground state.", "The crystal's relaxation began in space group Pmmm with 4 atoms in the primitive cell, and ended within 0.03 Å of the higher symmetry of space group P4/mmm."]}, "run_times": {"this_property": ["r²SCAN single point with band energies, 3 runs (4 atoms, 800 k-points): from 12 s (bands at 320 k-points) to 18 s (bands at 570 k-points) on 4 vCPUs, summing to 46 s.", "BoltzTraP2, band interpolation and Boltzmann transport, 2 runs (4 atoms, 3 bands): 7 s (216 irreducible k-points) and 7 s (570 irreducible k-points) on 4 vCPUs (AMD EPYC).", "Together these used 4.0 vCPU-minutes."]}}